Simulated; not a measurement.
{"formula": "DyScO2Se", "space_group": "P2_1/m", "property": "refractive index and optical absorption", "method": {"name": "r²SCAN by independent particles, moved to HSE06's gap, without excitons, local fields, phonons or spin–orbit coupling", "program": "our DFT code", "known_error": "We have no test with 4f electrons held in the core, and in our tests on 54 other crystals with direct gaps over 1.2 eV, it missed the refractive index measured below the gap by 3% on average."}, "notes": ["The 4f electrons of Dy are held in the core, so every transition from or to them is missing, and the real crystal can absorb light below these onsets.", "The onsets share the error of HSE06's gap. In our tests on six semiconductors with 4f electrons in the core, HSE06's gap was narrower than the measured one, mostly an edge of absorption, by 0.35 eV on average and by up to 0.6.", "Coordinates of k are in the reciprocal axes of the conventional cell.", "The remaining notes are on the crystal's structure and ground state.", "Dy is calculated as trivalent, with its 4f electrons held in the core, so their moment and levels are left out. Its PAW file is pslibrary's, regenerated with an added f projector that was set by agreement with VASP.", "The gap in r²SCAN is usually too narrow, but the 4f levels that are left out, above all Pr's and Tb's, can really lie inside a wide gap, and make the real one narrower still."], "values": {"refractive_index_at_long_wavelengths": 2.28, "electronic_permittivity": 5.21, "refractive_index_at_589_nm": 2.38, "refractive_index_at_589_nm_by_polarisation": {"nearly perpendicular to the bc plane": 2.31, "along b": 2.35, "at 4° from c": 2.48}, "birefringence_at_long_wavelengths": 0.138, "birefringence_at_589_nm": 0.171, "abbe_number": 18, "onset_of_direct_absorption_at_1_per_μm_eV": 3.81, "onset_above_band_gap_eV": 0.57, "onset_of_direct_absorption_at_10_per_μm_eV": 4.33, "direct_absorption_at_589_nm_per_μm": 0, "efficiency_of_an_ideal_solar_cell_0.5_μm_thick_by_direct_absorption_percent": 0.2}, "structure": {"cell": {"a": 6.366, "b": 3.928, "c": 7.31, "beta": 110.51}, "sites": [["Dy", "2e", 0.1878, 0.25, 0.4335], ["Sc", "2e", 0.1572, 0.25, 0.9264], ["O", "2e", 0.9706, 0.25, 0.1049], ["O", "2e", 0.9863, 0.25, 0.6329], ["Se", "2e", 0.5339, 0.25, 0.2549]], "relaxed_in": "r²SCAN", "starting_structure": "a calculated one from the Alexandria database"}, "ground_state": {"method": "r²SCAN", "program": "our DFT code", "energy_above_hull_meV_per_atom": 0, "magnetic_order_without_4f_moments": "none"}, "notes_on_the_results": {"notes": ["Every transition is moved up by 0.47 eV, which makes the least direct gap 3.80 eV, as in HSE06. The band gap in HSE06 is 3.24 eV, and without phonons nothing is absorbed between the two.", "The transition across r²SCAN's least direct gap, at a point near k = (0.41, 0, −0.02), is allowed: its Kane energy 2|p|²/m is 1.27 eV, as a mean over polarisations.", "Some polarisation reaches 1 per μm at 3.80 eV, and at 4.17 eV all of them do, a spread of 0.37 eV. The first polarisation lies along b and the last at 7° from a, 90° apart.", "Up to 11 eV, the mean ε₂, smoothed by 0.1 eV, has peaks of 6.7 at 4.6 eV, 6.8 at 5.2 eV and 6.0 at 9.0 eV."]}, "run_times": {"this_property": ["Our DFT code, HSE06 single point with band energies (10 atoms, 54 k-points, bands at 6 k-points): 56 s on 16 vCPUs (AMD EPYC).", "Our DFT code, r²SCAN single point with independent-particle optics (10 atoms, 100 k-points, 50-point k-mesh for the optics, 105 bands, k·p interpolation between the k-points): 71 s on 4 vCPUs (Intel Xeon).", "Our DFT code, r²SCAN single point with independent-particle optics (10 atoms, 100 k-points, 1 k-point for the optics, 38 empty bands): 23 s on 4 vCPUs (Intel Xeon).", "Together these used 21 vCPU-minutes."]}}